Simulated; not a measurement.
{"material": "amorphous SiO₂/largely crystalline HfO₂ with an oxide layer of Bi, at 10.9×10¹⁴ cations/cm²", "family": "thinner and thicker dipole layers between amorphous silica and largely crystalline hafnia", "design": {"dopant": "Bi", "codopant": null, "share": 50, "cations": 12}, "added_cations_1e14_per_cm2": {"Bi": 10.88}, "method": "Learned potentials made this structure. NEP89 quenched the two films, and PET-MAD relaxed them, and then, with every mass set to 25 u, melted the middle of the stack at 5000 K, held it at 3200 K for 4.5 ps, cooled it to 1400 K in 9 ps and then to 100 K, and relaxed it. r²SCAN at 500 eV (PAW, Γ point, dipole correction) then relaxed it for up to 12 steps, towards 0.12 eV/Å. Atoms tagged 0 stayed where the potentials put them, and those tagged 2 moved as one body. The undoped stacks' and crystalline oxides' values were calculated beforehand in the DFT code, with the same PAW files. A threshold shift is the vacuum step of a blank, which is the same stack with a layer of HfO₂, less this stack's. The blank's layer has as many cations as this one. What HSE06 adds to the blank is taken from a blank with eight. No cell was tested for whether bonds still join the silica to the hafnia.", "check_against_measurements": "At this dose the method failed its check. With La, Al and Y, mean shifts from the blank were 0.37 V off, where predicting no shift gives 0.29, though the three came out in the measured order. From the stack with no layer, which wasn't the check's zero, they were 0.20 V off. The measured values were interpolated or scaled from other doses, and the other elements and quantities are unchecked at this one. No measured shift was compared for Bi.", "limits": "There is no silicon channel, gate metal or fixed charge, and the layer was put at the interface by hand. The potentials have no explicit long-range electrostatics. PET-MAD's energies favour large dipoles more than r²SCAN's do, so it probably exaggerates differences between layers. The slab's free faces can set its gap. The melt's height is fixed by an assumed volume for each oxide, which the added thickness mostly repeats.", "note": "This is one small glass. Its step scatters from glass to glass by 0.6 to 1.2 V, depending on the layer, so only the mean of many is a prediction. A state's shares are as the DFT code divides it among the atoms, and another division would give other shares.", "zero_of_the_shifts": "The blank only adds HfO₂ to HfO₂, which should shift nothing, yet its vacuum step lies 0.41 ± 0.05 V from that of the stack with no layer, for an unknown cause. So the zero of these shifts is unsure by about that much, and those from the blank were mostly more negative than the measured ones.", "threshold_shift_of_all_cells_V": {"mean": -0.987, "standard_error": 0.062, "cells": 127, "mean_from_the_stack_with_no_layer": -0.577}, "r2SCAN": {"vacuum_step_hafnia_less_silica_eV": -0.846, "slab_gap_eV": 2.862, "highest_filled_state_shares": {"Si": 0.0, "O": 0.79, "Hf": 0.04, "Bi": 0.17}, "lowest_empty_state_shares": {"Si": 0.0, "O": 0.43, "Hf": 0.05, "Bi": 0.52}, "threshold_shift_V": -0.952, "largest_force_left_eV_per_angstrom": 0.087, "dopants": {"Bi": {"effective_coordination_number": 4.01, "oxygen_bond_angstrom": 2.202, "share_of_its_oxygens_on_Si": 0.23, "share_of_its_oxygens_on_Hf": 0.74}}, "Si_O_Si_bridges": 44, "oxygens_on_one_Si": 9, "O_O_bonds": 0}, "structure_from_the_learned_potentials": {"cell_angstrom": [10.5, 10.5, 32.0], "elements": "Si O Si O O O O Si Si Si O Si Si O O O O O Si O O O Si Si O O Si O O Si Si O Si O O O O O Si O O Si O O O O O Si Si O O O O Si Si O O O O O O Si Si O O O O Si O Si O O O Hf Hf O Hf Hf O Hf Hf O O O O O O O O O Hf Hf Hf O O O O O O O Hf Hf Hf Hf O O O O Hf O O O Hf O O Hf O O O O O Hf O O O O O Hf O O O O Hf O Hf Hf Hf Hf O O O O O Hf Bi Bi Bi O O Bi Bi O O O O Bi Bi O O Bi O O O O O O Bi O Bi Bi O Bi O O", "tags": "111110010000110110011101010101100001001110000101001011000001110010111011222111211211211111222111121211121212111112122212112122121112111112111221111111111111111111111111111111", "positions_angstrom": [[6.374, 6.881, 9.903], [0.394, 1.144, 12.412], [1.851, 4.298, 10.823], [3.169, 0.864, 12.307], [7.067, 0.367, 9.858], [4.228, 0.771, 6.274], [3.615, 0.023, 8.629], [10.134, 6.15, 10.374], [8.544, 1.323, 6.39], [1.654, 8.799, 6.894], [7.317, 7.693, 6.371], [6.32, 3.353, 6.426], [0.181, 7.973, 12.717], [7.13, 3.261, 10.376], [10.498, 6.438, 8.815], [7.88, 9.823, 12.181], [6.582, 5.823, 11.128], [3.289, 8.769, 6.725], [4.272, 9.977, 7.244], [6.72, 8.346, 10.401], [3.481, 8.26, 18.457], [1.798, 8.042, 12.556], [1.027, 1.058, 6.105], [5.812, 2.959, 9.481], [3.034, 5.487, 8.291], [4.816, 2.009, 10.379], [7.544, 6.204, 7.014], [9.965, 7.456, 11.312], [8.376, 9.32, 8.254], [4.694, 1.253, 11.843], [7.653, 4.586, 11.159], [3.107, 3.1, 7.4], [0.102, 6.146, 7.235], [7.594, 2.522, 5.841], [7.888, 10.376, 5.974], [8.628, 1.462, 12.966], [9.104, 5.886, 6.707], [1.35, 9.315, 8.436], [1.787, 1.424, 11.715], [9.544, 0.188, 10.44], [0.701, 5.299, 11.277], [2.081, 4.222, 7.935], [1.308, 1.248, 7.711], [0.946, 4.78, 6.928], [2.177, 1.953, 5.327], [8.899, 5.136, 10.292], [8.712, 1.345, 8.034], [6.75, 9.815, 11.065], [7.343, 9.203, 6.974], [6.665, 4.953, 6.434], [5.249, 2.209, 13.028], [1.139, 9.95, 5.847], [5.358, 10.275, 11.745], [4.032, 5.532, 9.532], [8.544, 0.18, 9.158], [5.803, 9.532, 7.366], [6.145, 2.661, 7.904], [0.892, 7.412, 6.586], [7.179, 6.339, 8.593], [1.975, 3.062, 11.84], [1.486, 3.724, 9.36], [9.368, 0.171, 12.153], [2.012, 0.276, 8.822], [4.918, 3.121, 5.589], [3.218, 5.17, 10.896], [10.025, 1.533, 5.745], [1.711, 0.912, 10.216], [2.325, 3.536, 16.454], [5.094, 4.383, 9.318], [3.613, 2.255, 6.1], [4.771, 6.946, 9.612], [10.105, 9.444, 12.986], [2.037, 9.588, 24.824], [9.043, 7.917, 25.954], [0.304, 5.48, 24.346], [5.13, 3.419, 18.941], [9.014, 2.601, 23.728], [1.881, 2.472, 19.636], [9.052, 4.491, 24.851], [9.486, 3.921, 16.93], [5.605, 4.323, 16.984], [7.293, 6.672, 26.082], [7.986, 8.062, 17.658], [9.056, 1.884, 21.698], [5.541, 1.524, 25.528], [2.082, 9.856, 21.138], [7.6, 4.475, 17.369], [3.509, 1.35, 19.568], [0.091, 5.963, 22.321], [5.301, 10.228, 20.042], [3.784, 0.189, 25.361], [7.285, 0.188, 25.373], [5.54, 7.925, 25.948], [3.832, 6.349, 22.422], [2.11, 1.88, 21.715], [9.321, 2.146, 17.748], [7.303, 1.308, 19.273], [3.795, 9.111, 26.664], [8.756, 2.985, 15.229], [9.043, 1.521, 25.544], [0.301, 0.23, 21.627], [0.408, 5.744, 20.365], [3.796, 0.425, 21.443], [3.803, 5.483, 24.344], [3.81, 3.596, 23.32], [2.042, 1.525, 25.526], [4.155, 8.981, 22.219], [2.032, 7.018, 24.147], [0.986, 6.616, 15.97], [0.229, 1.388, 19.85], [1.886, 7.084, 20.523], [2.479, 6.029, 14.644], [2.063, 2.603, 23.715], [5.554, 4.497, 24.841], [9.882, 4.364, 19.077], [0.282, 0.187, 25.371], [5.534, 7.017, 24.142], [3.793, 6.67, 26.085], [6.006, 2.245, 16.804], [0.289, 9.107, 26.673], [7.248, 8.723, 22.426], [5.647, 7.497, 22.16], [7.282, 9.11, 26.673], [5.579, 4.454, 15.025], [2.052, 4.495, 24.843], [0.294, 6.666, 26.091], [7.263, 3.585, 23.292], [7.308, 5.481, 24.344], [0.302, 3.52, 23.353], [3.832, 0.996, 23.5], [0.378, 8.714, 22.574], [5.542, 9.59, 24.812], [5.366, 1.395, 18.576], [0.284, 0.972, 23.514], [8.87, 2.55, 19.686], [9.092, 7.797, 22.162], [5.547, 2.592, 23.82], [2.039, 7.92, 25.953], [5.595, 6.236, 17.731], [2.423, 8.419, 15.716], [4.488, 0.035, 17.242], [9.046, 7.014, 24.146], [9.037, 9.584, 24.827], [2.312, 7.982, 22.231], [8.547, 7.639, 15.405], [2.555, 9.798, 17.367], [7.27, 0.249, 21.479], [7.241, 6.15, 22.406], [5.896, 7.236, 20.157], [7.689, 6.091, 18.968], [3.244, 6.087, 18.867], [7.265, 1.109, 23.592], [2.922, 2.864, 15.102], [9.338, 7.028, 20.295], [5.391, 2.054, 21.686], [4.089, 3.95, 13.71], [5.608, 8.569, 18.441], [0.926, 4.363, 16.126], [1.958, 4.38, 20.1], [7.111, 1.506, 15.042], [10.326, 7.065, 14.038], [7.564, 4.019, 20.289], [8.067, 4.275, 12.671], [10.264, 8.544, 16.278], [9.181, 9.694, 21.025], [7.979, 10.325, 16.04], [9.207, 9.872, 17.655], [1.381, 6.453, 17.928], [5.601, 4.066, 20.938], [9.736, 3.199, 13.353], [1.938, 2.457, 17.598], [3.321, 7.755, 13.903], [3.458, 4.554, 17.055], [9.517, 5.977, 16.274]]}, "structure_after_r2SCAN": {"cell_angstrom": [10.5, 10.5, 32.0], "elements": "Si O Si O O O O Si Si Si O Si Si O O O O O Si O O O Si Si O O Si O O Si Si O Si O O O O O Si O O Si O O O O O Si Si O O O O Si Si O O O O O O Si Si O O O O Si O Si O O O Hf Hf O Hf Hf O Hf Hf O O O O O O O O O Hf Hf Hf O O O O O O O Hf Hf Hf Hf O O O O Hf O O O Hf O O Hf O O O O O Hf O O O O O Hf O O O O Hf O Hf Hf Hf Hf O O O O O Hf Bi Bi Bi O O Bi Bi O O O O Bi Bi O O Bi O O O O O O Bi O Bi Bi O Bi O O", "tags": "111110010000110110011101010101100001001110000101001011000001110010111011222111211211211111222111121211121212111112122212112122121112111112111221111111111111111111111111111111", "positions_angstrom": [[6.377, 6.876, 9.9], [0.435, 1.138, 12.408], [1.843, 4.313, 10.82], [3.2, 0.864, 12.292], [7.08, 0.356, 9.87], [4.228, 0.771, 6.274], [3.615, 0.023, 8.629], [10.116, 6.15, 10.362], [8.544, 1.323, 6.39], [1.654, 8.799, 6.894], [7.317, 7.693, 6.371], [6.32, 3.353, 6.426], [0.231, 7.985, 12.631], [7.125, 3.266, 10.363], [10.498, 6.438, 8.815], [7.907, 9.815, 12.182], [6.561, 5.814, 11.125], [3.289, 8.769, 6.725], [4.272, 9.977, 7.244], [6.751, 8.327, 10.41], [3.55, 8.144, 18.24], [1.836, 8.065, 12.384], [1.027, 1.058, 6.105], [5.807, 2.954, 9.478], [3.034, 5.487, 8.291], [4.827, 1.977, 10.354], [7.544, 6.204, 7.014], [9.959, 7.478, 11.256], [8.376, 9.32, 8.254], [4.728, 1.212, 11.815], [7.643, 4.588, 11.15], [3.107, 3.1, 7.4], [0.102, 6.146, 7.235], [7.594, 2.522, 5.841], [7.888, 10.376, 5.974], [8.649, 1.484, 12.835], [9.104, 5.886, 6.707], [1.35, 9.315, 8.436], [1.82, 1.432, 11.709], [9.572, 0.175, 10.412], [0.669, 5.287, 11.272], [2.081, 4.222, 7.935], [1.308, 1.248, 7.711], [0.946, 4.78, 6.928], [2.177, 1.953, 5.327], [8.879, 5.142, 10.275], [8.712, 1.345, 8.034], [6.775, 9.792, 11.069], [7.343, 9.203, 6.974], [6.665, 4.953, 6.434], [5.341, 2.146, 12.977], [1.139, 9.95, 5.847], [5.362, 10.221, 11.724], [4.027, 5.542, 9.531], [8.544, 0.18, 9.158], [5.803, 9.532, 7.366], [6.145, 2.661, 7.904], [0.892, 7.412, 6.586], [7.179, 6.339, 8.593], [2.001, 3.07, 11.822], [1.488, 3.73, 9.357], [9.406, 0.167, 12.115], [2.012, 0.276, 8.822], [4.918, 3.121, 5.589], [3.193, 5.213, 10.89], [10.025, 1.533, 5.745], [1.728, 0.932, 10.207], [2.407, 3.438, 16.284], [5.07, 4.371, 9.338], [3.613, 2.255, 6.1], [4.778, 6.951, 9.596], [10.143, 9.441, 12.948], [2.081, 9.42, 24.637], [9.087, 7.749, 25.767], [0.348, 5.312, 24.159], [5.184, 3.304, 18.788], [9.059, 2.436, 23.551], [1.926, 2.349, 19.456], [9.096, 4.323, 24.664], [9.585, 3.835, 16.798], [5.7, 4.24, 16.831], [7.338, 6.504, 25.895], [8.096, 7.939, 17.568], [9.122, 1.727, 21.517], [5.585, 1.357, 25.341], [2.129, 9.708, 20.956], [7.696, 4.412, 17.21], [3.548, 1.226, 19.38], [0.172, 5.807, 22.138], [5.341, 10.107, 19.846], [3.828, 0.022, 25.174], [7.329, 0.021, 25.186], [5.584, 7.758, 25.76], [3.879, 6.21, 22.233], [2.141, 1.732, 21.527], [9.357, 2.031, 17.574], [7.365, 1.149, 19.101], [3.84, 8.944, 26.477], [8.828, 2.882, 15.122], [9.088, 1.353, 25.357], [0.349, 0.091, 21.44], [0.486, 5.609, 20.194], [3.828, 0.284, 21.258], [3.848, 5.316, 24.157], [3.852, 3.437, 23.14], [2.087, 1.357, 25.339], [4.204, 8.848, 22.046], [2.076, 6.85, 23.96], [1.076, 6.513, 15.789], [0.289, 1.231, 19.651], [1.948, 6.965, 20.339], [2.566, 5.951, 14.425], [2.103, 2.442, 23.542], [5.598, 4.33, 24.654], [9.971, 4.211, 18.924], [0.327, 0.019, 25.184], [5.578, 6.849, 23.955], [3.837, 6.502, 25.898], [6.091, 2.158, 16.653], [0.333, 8.939, 26.486], [7.3, 8.586, 22.275], [5.69, 7.368, 21.989], [7.327, 8.942, 26.486], [5.678, 4.402, 14.891], [2.097, 4.327, 24.656], [0.338, 6.498, 25.904], [7.306, 3.429, 23.098], [7.353, 5.314, 24.157], [0.344, 3.362, 23.175], [3.869, 0.842, 23.313], [0.419, 8.576, 22.396], [5.586, 9.422, 24.625], [5.42, 1.285, 18.408], [0.332, 0.816, 23.333], [8.932, 2.405, 19.508], [9.138, 7.658, 21.993], [5.589, 2.424, 23.641], [2.084, 7.752, 25.766], [5.664, 6.16, 17.545], [2.497, 8.325, 15.533], [4.558, -0.058, 17.048], [9.09, 6.846, 23.959], [9.081, 9.416, 24.64], [2.362, 7.841, 22.061], [8.622, 7.574, 15.319], [2.624, 9.704, 17.181], [7.32, 0.099, 21.286], [7.286, 6.0, 22.213], [5.934, 7.173, 19.98], [7.736, 6.007, 18.834], [3.312, 5.975, 18.709], [7.313, 0.956, 23.412], [3.027, 2.772, 14.942], [9.415, 6.894, 20.132], [5.434, 1.916, 21.502], [4.178, 3.911, 13.592], [5.671, 8.457, 18.234], [1.013, 4.259, 15.931], [2.042, 4.255, 19.92], [7.199, 1.379, 14.924], [10.429, 7.04, 13.925], [7.621, 3.85, 20.102], [8.056, 4.286, 12.657], [10.353, 8.448, 16.201], [9.222, 9.552, 20.825], [8.065, 10.181, 15.928], [9.286, 9.787, 17.566], [1.464, 6.321, 17.75], [5.677, 3.928, 20.782], [9.757, 3.214, 13.26], [1.991, 2.357, 17.418], [3.376, 7.706, 13.702], [3.54, 4.451, 16.891], [9.614, 5.864, 16.094]]}, "run_times": ["melt and quench of 2 cells with the learned potential PET-MAD, 64 runs (174 atoms): 2,103 to 5,799 s each on 4 vCPUs (AMD EPYC, Intel Xeon).", "r²SCAN relaxation, 127 runs (174 atoms): 125 to 728 s each on 16 vCPUs (AMD EPYC, Intel Xeon).", "HSE06 single point, 4 runs (174 atoms): 515 to 901 s each on 16 vCPUs (AMD EPYC)."]}